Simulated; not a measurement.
{"formula": "YMn2Ga2C", "space_group": "P4/mmm", "property": "electric field gradients and quadrupole couplings", "method": {"name": "r²SCAN", "program": "dft", "known_error": "In our tests on 74 crystals, none a known magnet or with a U, 83 quadrupole couplings lay typically 10% from the measured ones, but small ones can be far off, and in four salts with nearly degenerate d orbitals Fe's Mössbauer splittings were mostly 1.6 to 3 times too large."}, "notes": ["The gradients are for atoms at rest. Vzz is the tensor's principal value of largest size. A coupling is the size of eQVzz/h, for the isotope's tabulated quadrupole moment Q (Stone, IAEA, INDC(NDS)-0833, 2021).", "The gradients are those of the magnetic state, whose order, uneven filling of the orbitals or slight distortion can give a site a gradient or an asymmetry that the structure's symmetry forbids. Where it makes a site's atoms differ, the largest is given. An NQR line leaves out the hyperfine field of that order, which would split it.", "The remaining notes are on the crystal's structure and ground state.", "r²SCAN can give a metal moments that are too large, or that the real one lacks, and can choose the wrong order."], "caution": "Some of these results are doubtful; see the notes after them.", "values": {"sites": {"Y": {"Vzz_1e21_V_per_m2": -1.76, "asymmetry": 0.0}, "Mn": {"Vzz_1e21_V_per_m2": -7.34, "asymmetry": 0.26, "isotope": "55Mn", "quadrupole_coupling_size_MHz": 58.6, "highest_NQR_line_MHz": 17.3}, "Ga": {"Vzz_1e21_V_per_m2": 0.15, "asymmetry": 0.0, "Vzz_axis": "along c (towards a neighbouring Ga)", "isotope": "69Ga", "quadrupole_coupling_size_MHz": 0.6, "highest_NQR_line_MHz": 0.3}, "C": {"Vzz_1e21_V_per_m2": 2.93, "asymmetry": 0.0}}}, "structure": {"cell": {"a": 4.035, "c": 5.551}, "sites": [["Y", "1a", 0, 0, 0], ["Mn", "2e", 0, 0.5, 0.5], ["Ga", "2h", 0.5, 0.5, 0.2172], ["C", "1b", 0, 0, 0.5]], "relaxed_in": "r²SCAN", "starting_structure": "a calculated one from the Alexandria database"}, "ground_state": {"method": "r²SCAN", "program": "dft", "energy_above_hull_meV_per_atom": 8, "magnetic_order": "antiferromagnetic"}, "notes_on_the_results": {"notes": ["At Ga, a coarser mesh of k-points changes the gradient by 14%.", "By Löwdin's projections, Ga's p orbital along the axis of Vzz holds 0.82 electrons, and the two across it 0.88 each on average. These counts move charge from anions to cations, so they compare only between sites with like neighbours, and to about 0.03 electron. In our tests an imbalance of under 0.2 electron followed the gradient poorly.", "At Y, Mn and C, a coarser mesh of k-points may change the gradient by up to a quarter, or by 0.04 × 10²¹ V/m² where it is small."]}, "run_times": {"this_property": ["r²SCAN single point with electric field gradients, 2 runs (12 atoms, spin-polarised): 31 s (486 k-points) and 41 s (968 k-points) on 16 vCPUs (AMD EPYC).", "r²SCAN single point (12 atoms, 486 k-points, spin-polarised): 37 s on 16 vCPUs (AMD EPYC).", "Together these used 29 vCPU-minutes."]}}